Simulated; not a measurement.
{"formula": "C6H12N6O10Zn", "space_group": "P-1", "property": "band gap under pressure", "method": {"name": "r²SCAN+rVV10, from cells of slightly less and more volume with the shape and atoms relaxed, at 0 K", "program": "dft", "known_error": "In our tests of r²SCAN on nine mostly stiff crystals without moments, the gap's dE/d ln V was on average 1.0 eV from the measured one and its dE/dP 7 meV per GPa, though a soft crystal's error per GPa can be many times that."}, "notes": ["Its molecules, chains or layers are only weakly bound to one another, so the modulus, and any slope per GPa, is rough.", "The remaining notes are on the crystal's structure and ground state.", "The gap in r²SCAN+rVV10 is typically 20 to 30% too narrow, by our tests."], "caution": "Some of these results are doubtful; see the notes after them.", "structure": {"cell": {"a": 6.146, "b": 7.479, "c": 7.887, "alpha": 103.77, "beta": 101.89, "gamma": 109.22}, "sites": [["Zn", "1a", 0, 0, 0], ["C", "2i", 0.3542, 0.1209, 0.3652], ["C", "2i", 0.395, 0.7661, 0.3058], ["C", "2i", 0.4908, 0.0924, 0.5153], ["O", "2i", 0.0479, 0.2301, 0.5764], ["O", "2i", 0.1608, 0.8769, 0.809], ["O", "2i", 0.2284, 0.5105, 0.8058], ["O", "2i", 0.2403, 0.5061, 0.5315], ["O", "2i", 0.2494, 0.2973, 0.0436], ["N", "2i", 0.1714, 0.4149, 0.6354], ["N", "2i", 0.2496, 0.9795, 0.2044], ["N", "2i", 0.2719, 0.8014, 0.1707], ["H", "2i", 0.0855, 0.8408, 0.6769], ["H", "2i", 0.1799, 0.7572, 0.8259], ["H", "2i", 0.2134, 0.3605, 0.9514], ["H", "2i", 0.3278, 0.2589, 0.3769], ["H", "2i", 0.3998, 0.6183, 0.2725], ["H", "2i", 0.4198, 0.3205, 0.0686]], "relaxed_in": "r²SCAN+rVV10", "starting_structure": "a measured one from the Crystallography Open Database"}, "values": {"gap_slope_with_pressure_meV_per_GPa": -9.1, "gap_slope_with_log_volume_eV": 0.18, "least_direct_gap_slope_with_log_volume_eV": 0.22, "hydrostatic_bulk_modulus_GPa": 19.9}, "ground_state": {"method": "r²SCAN+rVV10", "program": "dft", "energy_above_hull_meV_per_atom": 422, "band_gap_eV": 2.72, "magnetic_order": "none"}, "notes_on_the_results": {"notes": ["With 2% less and more volume (steps of 0.02 in ln V), and the shape and atoms relaxed, the pressure changes by +0.43 and −0.37 GPa, which is a bulk modulus of 19.9 GPa. Each 1% of volume changes a by 0.62%, b by 0.28% and c by 0.33%, and the angles too.", "The r²SCAN+rVV10 gap changes by −6 meV when squeezed and by +2 meV when stretched, so dE/d ln V is 0.18 eV and dE/dP is −9.1 meV per GPa. The two sides differ, so that slope is rough.", "The least direct gap changes by −5 meV when squeezed and by +4 meV when stretched, so its dE/d ln V is 0.22 eV and its dE/dP is −11.2 meV per GPa.", "A slope of under 1 eV in the volume is within the method's error, so even its sign is unsure.", "The remaining notes are on the crystal's structure and ground state.", "Its volume ends 6% smaller than in the measured structure from which it began. The calculation leaves out thermal and zero-point expansion."]}, "run_times": {"this_property": ["r²SCAN+rVV10 relaxation in a fixed cell, 11 runs (35 atoms, 150 k-points): from 19 s (1 step) to 55 s (8 steps) on 16 vCPUs (AMD EPYC), summing to 6.7 min.", "r²SCAN+rVV10 single point with band energies, 3 runs (35 atoms, 36 k-points): from 8 s (bands at 85 k-points) to 14 s (bands at 84 k-points) on 16 vCPUs (AMD EPYC), summing to 33 s.", "Together these used 1.9 vCPU-hours."]}}